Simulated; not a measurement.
{"formula": "C12H14N2O3S3", "space_group": "P-1", "property": "effective masses", "method": {"name": "r²SCAN+rVV10 without spin–orbit coupling or phonons, as the bare bands' conductivity masses, averaged over each edge's carriers at 300 K", "program": "The DFT code and BoltzTraP2 26.3.1"}, "notes": ["A carrier's mass is the harmonic mean over directions.", "The distance to the next band is the least at one k-point, among the states within 0.1 eV of the edge.", "A density-of-states mass gives the effective density of states at 300 K, and can lie under the conductivity mass where a band isn't parabolic.", "Coordinates of k are in the reciprocal axes of the conventional cell.", "The remaining notes are on the crystal's structure and ground state.", "In a crystal of molecules, the gap in r²SCAN+rVV10 was typically 35 to 45% narrower than by G₀W₀ in our tests."], "values": {"electron_mass_mₑ": 4.7, "electron_masses_by_direction_mₑ": {"at 13° from [11−1]": 2.3, "at 7° from a": 5.9, "at 11° from [1−1−1]": 23}, "electron_density_of_states_mass_mₑ": 4.2, "effective_density_of_conduction_states_at_300_K_per_cm3": 2.1e+20, "conduction_bottom_at": "zone-boundary point k = (0.5, 0, 0)", "distance_to_the_next_conduction_band_eV": 0.13, "hole_mass_mₑ": 4.1, "hole_masses_by_direction_mₑ": {"at 23° from [110]": 2.5, "at 6° from [1−10]": 3.5, "at 8° from the normal to the ab plane": 20}, "hole_density_of_states_mass_mₑ": 3.9, "effective_density_of_valence_states_at_300_K_per_cm3": 2e+20, "valence_top_at": "zone-boundary point k = (0.5, −0.5, 0)", "distance_to_the_next_valence_band_eV": 0.46}, "structure": {"cell": {"a": 7.255, "b": 9.469, "c": 10.527, "alpha": 73.58, "beta": 72.06, "gamma": 89.95}, "sites": [["C", "2i", 0.1472, 0.4406, 0.1351], ["C", "2i", 0.1856, 0.8638, 0.8606], ["C", "2i", 0.2253, 0.0086, 0.6113], ["C", "2i", 0.2311, 0.1447, 0.6563], ["C", "2i", 0.2361, 0.3612, 0.4373], ["C", "2i", 0.237, 0.2944, 0.5737], ["C", "2i", 0.2376, 0.1373, 0.7862], ["C", "2i", 0.2449, -0.0006, 0.8957], ["C", "2i", 0.2482, 0.3985, 0.6452], ["C", "2i", 0.2511, 0.5905, 0.4627], ["C", "2i", 0.2565, 0.8053, 0.2212], ["C", "2i", 0.2886, 0.8781, 0.7069], ["H", "2i", 0.0037, 0.3794, 0.1827], ["H", "2i", 0.0277, 0.8539, 0.8817], ["H", "2i", 0.0778, 0.9824, 0.6113], ["H", "2i", 0.1208, 0.7554, 0.2221], ["H", "2i", 0.1524, 0.5372, 0.1705], ["H", "2i", 0.1524, 0.0018, 0.9988], ["H", "2i", 0.1948, 0.4698, 0.0214], ["H", "2i", 0.2217, 0.7643, 0.9277], ["H", "2i", 0.2645, 0.7762, 0.6826], ["H", "2i", 0.2662, 0.9246, 0.175], ["H", "2i", 0.3189, 0.0299, 0.5033], ["H", "2i", 0.3808, 0.7594, 0.1628], ["H", "2i", 0.3935, 0.993, 0.9013], ["H", "2i", 0.4456, 0.8959, 0.6864], ["O", "2i", 0.2241, 0.2701, 0.3583], ["O", "2i", 0.3051, 0.1904, 0.1529], ["O", "2i", 0.5015, 0.4065, 0.1491], ["N", "2i", 0.2406, 0.5047, 0.3826], ["N", "2i", 0.2555, 0.5443, 0.5935], ["S", "2i", 0.2517, 0.3103, 0.8124], ["S", "2i", 0.2588, 0.7822, 0.3957], ["S", "2i", 0.3168, 0.3254, 0.1872]], "relaxed_in": "r²SCAN+rVV10", "starting_structure": "a measured one from the Crystallography Open Database"}, "ground_state": {"method": "r²SCAN+rVV10", "program": "dft", "energy_above_hull_meV_per_atom": 206, "magnetic_order": "none"}, "notes_on_the_results": {"on_the_method": {"known_error": "We have no test on crystals of molecules or on bands as narrow as its electrons' and holes', whose masses depend strongly on the functional, and whose real carriers often hop as small polarons."}}, "run_times": {"this_property": ["r²SCAN+rVV10 single point with band energies, 4 runs (68 atoms, 16 k-points): from 39 s (bands at 50 k-points) to 4.0 min (bands at 320 k-points) on 16 vCPUs (Intel Xeon), summing to 8.2 min.", "BoltzTraP2, band interpolation and Boltzmann transport (68 atoms, 5 bands, 300 irreducible k-points): 2 s on 4 vCPUs (AMD EPYC).", "Together these used 2.2 vCPU-hours."]}}